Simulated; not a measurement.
{"formula": "Rb2S", "space_group": "Fm-3m", "property": "infrared spectrum", "method": {"name": "r²SCAN+rVV10, from the harmonic vibrations at Γ and the Born charges, with the response to a field in r²SCAN", "program": "dft", "known_error": "In our tests of r²SCAN on 200 measured infrared and Raman lines of 41 crystals, half of the frequencies were within 1.6% and nine in ten within 7%, soft ones worst, but no intensity was compared with a measurement."}, "notes": ["By symmetry, the optical modes are T2g, seen in Raman spectra alone; and T1u, seen in infrared spectra alone.", "Only a few kinds of bond are examined in naming a mode's motion, so it may also stretch others.", "The lines are at their harmonic, transverse frequencies. Stability away from Γ wasn't calculated. Intensities are areas, averaged over directions and for a mole of the formula as it's written. A relative one has the largest as 100, and is null where symmetry forbids the line. Only the main shares of the kinetic energy are given.", "The remaining notes are on the crystal's structure and ground state.", "The gap in r²SCAN+rVV10 is typically 20 to 30% too narrow, by our tests."], "structure": {"cell": {"a": 7.707}, "sites": [["Rb", "8c", 0.25, 0.25, 0.25], ["S", "4a", 0, 0, 0]], "relaxed_in": "r²SCAN+rVV10", "starting_structure": "a measured one from the Crystallography Open Database"}, "values": {"infrared_active_lines": 1, "strongest_line_cm-1": 155, "its_intensity_km_per_mol": 430, "total_intensity_km_per_mol": 430, "highest_polar_longitudinal_frequency_cm-1": 212, "lines": [{"frequency_cm-1": 84, "symmetry": "T2g", "relative_intensity": null, "raman_active": true, "kinetic_energy": "Rb 100%"}, {"frequency_cm-1": 155, "symmetry": "T1u", "relative_intensity": 100, "raman_active": false, "kinetic_energy": "S 84%, Rb 16%", "motion": "stretches Rb–S"}]}, "ground_state": {"method": "r²SCAN+rVV10", "program": "dft", "energy_above_hull_meV_per_atom": 0, "magnetic_order": "none"}, "notes_on_the_results": {"notes": ["The Born charges, as means over directions and each element's atoms, are 1.00 for Rb and −1.99 for S. A flat surface's strongest phonon polariton, at which the permittivity is −1, lies at 199 cm⁻¹."]}, "run_times": {"this_property": ["r²SCAN+rVV10 finite-difference Γ-point phonons with their ground state (3 atoms, 5×5×5 k-mesh): 14 s on 4 vCPUs (AMD EPYC).", "r²SCAN DFPT permittivity and Born charges with their ground state (3 atoms, 5×5×5 k-mesh, further k-points of its own for the field's response): 10 s on 4 vCPUs (AMD EPYC).", "Together these used 96 vCPU-seconds."]}}